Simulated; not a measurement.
{"formula": "Pb2(CN2)Br2", "space_group": "C2/m", "property": "effective masses", "method": {"name": "r²SCAN+rVV10 without spin–orbit coupling or phonons, as the bare bands' conductivity masses, averaged over each edge's carriers at 300 K", "program": "The DFT code and BoltzTraP2 26.3.1", "known_error": "Without spin–orbit coupling, masses in compounds of Tl, Pb, Bi, Po or At can be far off, and in our tests on two lead chalcogenides were about four times the measured ones or more."}, "notes": ["A carrier's mass is the harmonic mean over directions.", "The distance to the next band is the least at one k-point, among the states within 0.1 eV of the edge.", "Spin–orbit coupling on its heavy atoms can change the masses markedly.", "Coordinates of k are in the reciprocal axes of the conventional cell.", "The remaining notes are on the crystal's structure and ground state.", "Without spin–orbit coupling, the gap in r²SCAN+rVV10 of a halide of Tl or Pb is typically about 10% too narrow.", "With spin–orbit coupling a gap in r²SCAN+rVV10 is usually too narrow, so it needn't be nearer the real one than the gap without."], "values": {"electron_mass_mₑ": 0.61, "electron_masses_by_direction_mₑ": {"at 20° from the normal to the ab plane": 0.49, "along b": 0.54, "at 20° from a": 1.0}, "electron_density_of_states_mass_mₑ": 1.5, "effective_density_of_conduction_states_at_300_K_per_cm3": 4.7e+19, "conduction_bottom_at": "near k = (0.85, 0, −0.41)", "distance_to_the_next_conduction_band_eV": 0.56, "hole_mass_mₑ": 0.67, "hole_masses_by_direction_mₑ": {"along a": 0.31, "along b": 1.3, "normal to the ab plane": 2.0}, "hole_density_of_states_mass_mₑ": 0.88, "effective_density_of_valence_states_at_300_K_per_cm3": 2.1e+19, "valence_top_at": "zone-boundary point k = (1, 0, −0.5)", "distance_to_the_next_valence_band_eV": 0.66}, "structure": {"cell": {"a": 9.891, "b": 4.184, "c": 7.766, "beta": 97.39}, "sites": [["Pb", "4i", 0.3111, 0, 0.2125], ["C", "2a", 0, 0, 0], ["N", "4i", 0.1176, 0, 0.9638], ["Br", "4i", 0.3745, 0, 0.657]], "relaxed_in": "r²SCAN+rVV10", "starting_structure": "a calculated one from the Alexandria database"}, "ground_state": {"method": "r²SCAN+rVV10", "program": "dft", "energy_above_hull_meV_per_atom": 0, "magnetic_order": "none"}, "run_times": {"this_property": ["r²SCAN+rVV10 single point with band energies, 2 runs (7 atoms, 60 k-points): 8 s (bands at 1 k-point) and 14 s (bands at 102 k-points) on 4 vCPUs (Intel Xeon).", "r²SCAN+rVV10 single point with band energies, 4 runs (7 atoms, 60 k-points): from 6 s (bands at 283 k-points) to 9 s (bands at 251 k-points) on 16 vCPUs (Intel Xeon), summing to 28 s.", "BoltzTraP2, band interpolation and Boltzmann transport (7 atoms, 3 bands, 600 irreducible k-points): 11 s on 4 vCPUs (AMD EPYC).", "Together these used 9.7 vCPU-minutes."]}}